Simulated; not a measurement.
{"formula": "CdZnTeSe", "space_group": "I2_12_12_1", "property": "refractive index and optical absorption", "method": {"name": "r²SCAN+rVV10 by independent particles, moved to HSE06's gap, without excitons, local fields, phonons or spin–orbit coupling", "program": "dft", "known_error": "In our tests on 54 crystals with direct gaps over 1.2 eV, it missed the refractive index measured below the gap by 3% on average, while Abbe numbers were about a quarter too high, and absorption near the edge was often only half the measured."}, "notes": ["The onsets share the error of HSE06's gap. In our tests on 150 semiconductors to which it gave 1 to 4 eV, HSE06 missed the measured gap by 0.3 eV on average, and was up to about 1 eV too narrow in ionic ones.", "The remaining notes are on the crystal's structure and ground state.", "Without spin–orbit coupling, a narrow gap in r²SCAN+rVV10 of a compound of Sb, Te, Hg or Tl can be too wide as well as too narrow.", "With spin–orbit coupling a gap in r²SCAN+rVV10 is usually too narrow, so it needn't be nearer the real one than the gap without."], "caution": "Some of these results are doubtful; see the notes after them.", "values": {"refractive_index_at_long_wavelengths": 2.62, "electronic_permittivity": 6.87, "refractive_index_at_589_nm": 2.87, "refractive_index_at_589_nm_by_polarisation": {"along a": 2.86, "along b": 2.87, "along c": 2.89}, "birefringence_at_long_wavelengths": 0.014, "birefringence_at_589_nm": 0.024, "abbe_number": null, "onset_of_direct_absorption_at_1_per_μm_eV": 1.7, "onset_above_band_gap_eV": 0.06, "onset_of_direct_absorption_at_10_per_μm_eV": 3.17, "direct_absorption_at_589_nm_per_μm": 4.1, "efficiency_of_an_ideal_solar_cell_0.5_μm_thick_by_direct_absorption_percent": 27.5}, "structure": {"cell": {"a": 6.113, "b": 6.133, "c": 11.994}, "sites": [["Cd", "4c", 0, 0.25, 0.1165], ["Zn", "4c", 0, 0.25, 0.6147], ["Te", "4a", 0.2758, 0, 0.25], ["Se", "4b", 0.25, 0.527, 0]], "relaxed_in": "r²SCAN+rVV10", "starting_structure": "a calculated one from the Open Quantum Materials Database"}, "ground_state": {"method": "r²SCAN+rVV10", "program": "dft", "energy_above_hull_meV_per_atom": 44, "magnetic_order": "none"}, "notes_on_the_results": {"notes": ["Every transition is moved up by 0.48 eV, which makes the least direct gap 1.64 eV, as in HSE06. That is also its band gap.", "The transition across r²SCAN+rVV10's least direct gap, at Γ, is allowed: its Kane energy 2|p|²/m is 6.23 eV, as a mean over polarisations (9.3 along a, 9.4 along b and 0.00 along c). That is summed over the 2 transitions within about 0.03 eV of the lowest. Another strong transition lies only 0.08 eV higher, and isn't counted.", "The polarisations' onsets lie close together: their spread, from where one reaches 1 per μm to where all do, is 0.07 eV.", "Up to 9 eV, the mean ε₂, smoothed, has a peak of 14 at 5.7 eV.", "Light of 589 nm lies above the direct gap, so the index there is the real part of a complex one, which we haven't tested and which can change fast with the wavelength. The mean index rises by 0.0361 from 656 to 486 nm, for an Abbe number of 51.8, which doesn't count, since the crystal absorbs at or near those wavelengths.", "Sunlight (AM1.5G) offers 24.5 mA/cm² above the band gap of 1.64 eV, of which a film 500 nm thick on a mirror, with no reflection at its front, absorbs 22.4. With only the radiative loss of a perfect absorber with that gap, a film's efficiency would be 27.5%.", "Spin–orbit coupling, which is left out, narrows the least direct gap by 0.25 eV, and may move the onsets by as much. The absorption at 589 nm could then be much stronger."]}, "run_times": {"this_property": ["HSE06 single point with band energies (8 atoms, 75 k-points, bands at 3 k-points): 42 s on 16 vCPUs (AMD EPYC).", "r²SCAN+rVV10 single point with independent-particle optics, 2 runs (8 atoms, 75 k-points): 50 s (1 k-point for the optics, 13 empty bands) and 4.1 min (41 empty bands) on 4 vCPUs (AMD EPYC).", "Together these used 31 vCPU-minutes."]}}